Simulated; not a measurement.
{"formula": "Li2PdIn", "space_group": "F-43m", "property": "relaxed structure and formation energy", "method": {"name": "r²SCAN", "program": "dft", "known_error": "On alloys and other crystals with few anions or none in our tests, it missed measured formation enthalpies by 0.05 eV per atom and volumes by 1.5% on average. Its competing phases and elements may have used one too. Put on one zero, their energies agreed within 0.13 meV per atom in nine of ten, but about one magnetic run in fifty ended in another state."}, "notes": ["A learned potential took the relaxation's first steps, and DFT finished it. No distortion of lower symmetry was looked for, except any that an order of spins or orbitals brings, so the crystal may be unstable against one.", "The hull is built from a list of measured and predicted phases of these elements, in the same method. Most of those were relaxed by a learned potential and then loosely by DFT, which in a few left the potential's cell as it was.", "In our tests the cohesive energies of 22 transition metals missed by 0.4 eV per atom on average, and a compound carries its elements' errors in proportion.", "The states at the Fermi level are averaged over about 0.1 eV.", "A label such as Li1 counts that element's sites, in the structure's order."], "values": {"formation_energy_eV_per_atom": -0.518, "energy_above_hull_meV_per_atom": 0, "cohesive_energy_eV_per_atom": 2.93, "band_gap_eV": 0.0, "states_at_fermi_level_per_eV_per_atom": 0.35, "unenhanced_sommerfeld_coefficient_mJ_per_K2_per_mol_of_atoms": 0.83, "density_g_per_cm3": 6.08, "volume_Å3_per_atom": 16.05, "magnetic_order": "none", "dimensions_of_bonding": 3, "is_polar": false, "nearest_neighbours_Å": {"Li–In": 2.75, "Li–Li": 2.75, "Li–Pd": 2.75}, "neighbours": {"Li1": "4 In at 2.75 Å, 4 Li at 2.75 Å and 6 Pd at 3.18 Å", "Li2": "4 Li at 2.75 Å, 4 Pd at 2.75 Å and 6 In at 3.18 Å", "Pd": "10 Li (4 at 2.75 and 6 at 3.18 Å) and 4 In at 2.75 Å", "In": "10 Li (4 at 2.75 and 6 at 3.18 Å) and 4 Pd at 2.75 Å"}, "lowest_mixture_of_other_formulas": [{"formula": "Li3Pd2In2", "space_group": "R-3m", "share_of_atoms": 0.7, "formation_energy_eV_per_atom": -0.535, "structure_is_from": "Alexandria"}, {"formula": "Li4PdIn", "space_group": "Cmcm", "share_of_atoms": 0.3, "formation_energy_eV_per_atom": -0.362, "structure_is_from": "Alexandria"}], "energy_above_that_mixture_meV_per_atom": -35}, "structure": {"cell": {"a": 6.356}, "sites": [["Li", "4a", 0, 0, 0], ["Li", "4c", 0.25, 0.25, 0.25], ["Pd", "4b", 0.5, 0.5, 0.5], ["In", "4d", 0.75, 0.75, 0.75]], "relaxed_in": "r²SCAN", "before_relaxation": {"source": "a calculated one from the Materials Project", "space_group": "F-43m", "cell": {"a": 6.347}, "sites": [["Li", "4a", 0, 0, 0], ["Li", "4c", 0.25, 0.25, 0.25], ["Pd", "4b", 0.5, 0.5, 0.5], ["In", "4d", 0.75, 0.75, 0.75]]}}, "notes_on_the_results": {"notes": ["The formation energy is relative to bcc Li, fcc Pd (ferromagnetic in r²SCAN, unlike the real metal; the moments lower it by about 10 meV per atom) and tetragonal In.", "Learned potentials relaxed some other structures of this formula and put them higher, and DFT didn't calculate them. The nearest is in space group Fm-3m, and is estimated to lie about 80 meV per atom higher.", "The relaxed crystal is itself among the listed phases, one from the Materials Project, and the Materials Project or the COD lists a sample in its space group.", "No lower state came from starting with parallel or opposed spins."]}, "run_times": {"relaxation_and_ground_state": ["r²SCAN single point, 6 runs: from 5 s (4 atoms, 5×5×5 k-mesh, spin-polarised) to 13 s (8 atoms, 256 k-points, spin-polarised, light settings) on 4 vCPUs (AMD EPYC), summing to 43 s.", "r²SCAN relaxation, 2 runs (4 atoms, 4 steps): 6 s (9×9×9 k-mesh) and 12 s (15×15×15 k-mesh) on 4 vCPUs (AMD EPYC).", "r²SCAN single point with band energies (4 atoms, 9×9×9 k-mesh, bands at 132 k-points): 6 s on 4 vCPUs (AMD EPYC).", "Together these used 4.5 vCPU-minutes."]}}